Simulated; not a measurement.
{"subject": "A step of wet etching: the Si–Sn bond of SiH₂(OH)–SnH₃, attacked in water by OH⁻, with 3 further water molecules", "context": "The cluster is a free molecule that stands for one site of SiGeSn, with no lattice to hold it. The etchant is met in TMAH, KOH and ammonia baths. Clusters and etchants are crossed systematically, so this needn't be a workable etch, and one step's rate isn't a film's etch rate.", "cluster_smiles": "O[SiH2:1][SnH3:2]", "etchant_smiles": "[OH-:3]", "numbered_atoms": "1 is the centre, 2 leaves it, and 3 or an atom like it attacks. Protons on N, O, S and halogens are free to move, so the names are of the starting forms.", "total_charge": -1, "method": {"search": "A learned potential (OrbMol-v2), with a correction for the solvent that we fitted to DFT, searched at random for the complexes, intermediates and saddles, with protons passing directly or by way of the other molecules. It kept only paths on which the named etchant breaks the named bond, though a water may bind the centre too, and which leave the cluster's other bonds whole. So an attack by another of the molecules, on another bond or on a capping group may be faster. Most of that search ran on a quicker network that we taught to copy the potential, which then refined the lowest. All structures are closed shells, so no path by way of radicals, or of the solid's own electrons and holes, was searched.", "structures_and_vibrations": "B3LYP-D4 in PySCF, in a C-PCM continuum of water with SMD's radii (but at least 2 Å for metals), then converged the lowest candidates, followed each saddle downhill to both its ends by relaxations in short steps, and gave the vibrations, by differences of its forces. Its basis is def2-SVP on H to F, and def2-TZVP on heavier atoms without the main groups' f functions, with diffuse functions on N, chalcogens and halogens. Every structure, vibration and energy here is from DFT or beyond. ", "energies": "Final energies are single points by PySCF, in the def2-TZVPD basis with density fitting, in SMD's continuum of water at 25 °C, with SMD18's radii for Br and I and at least 2 Å for each metal. Elements past Kr have def2's scalar-relativistic core potentials, and there is no other relativity, no spin–orbit coupling and no counterpoise correction. The second continuum is C-PCM, with 1.2 times the van der Waals radii (1.32 Å for H, and at least 2.4 Å for metals) and no surface tensions. The values in a vacuum are on the same structures. There most ions with two or more negative charges don't bind their last electrons, which only the basis holds in. CCSD(T) is a composite estimate of its basis limit in a vacuum, with ωB97M-V's solvation energy added: Hartree–Fock in quadruple zeta, MP2's correlation extrapolated from triple and quadruple zeta (both by PySCF), and Psi4's DLPNO-CCSD(T) less its local MP2 in triple zeta, with its normal cut-offs, but for a tight one on pairs and looser ones on triples. The bases are jun-cc-pV(n+d)Z for H, B to F and Al to Cl, cc-pwCVnZ for the d block, and aug-cc-pwCVnZ less its highest diffuse shell for the heavier p block, with core potentials from Cu on. The d block's outer cores and the heavier p block's d shells are correlated, and other cores are frozen. On 14 small reactions of ours, the local approximation was 0.014 eV (0.6% of their mean size) from canonical CCSD(T) on average, and at most 0.04 eV (3%), and bound every complex a little too weakly.", "charges_and_bond_orders": "Charges, Wiberg's bond orders (both in intrinsic atomic orbitals) and frontier levels are ωB97M-V's in SMD. Atoms are numbered by their lines in that point's own structure, and angles are in degrees.", "free_energies": "A free energy adds to each method's energy the zero-point and thermal terms of a rigid rotor and harmonic oscillator, with Grimme's free-rotor entropy for soft modes, at 1 mol/L. Each state is the lowest arrangement that was found for it, with no symmetry number or entropy of conformers, so values are for one bond. Changes of conformer and of hydrogen bonds, the moves of protons away from an intermediate's centre or within the reactants' and products' complexes, and a metal's uptake of water are all taken to be fast.", "barriers_and_rates": "The barrier is the largest rise in free energy along the path, from the separate reactants, their complex, or any intermediate that is reached before that rise's top. B3LYP-D4, with estimated thermal terms, judges which minima off the path are so reached. But where such a minimum seemed deep enough to raise the barrier, and its way in lay within about 30 kJ/mol of that top, ωB97M-V at 25 °C settles it for all methods. Every method's barrier is along the path that is lowest by ωB97M-V, which needn't be its own lowest. Rates are Eyring's, with no tunnelling or recrossing. The continuum is that of pure water at 25 °C at every temperature, which is a rough stand-in for a hot or concentrated bath, and its own entropy is counted in the energy. Bringing molecules together costs a gas's entropy here, so a barrier from the separate reactants probably grows too fast with temperature, by roughly 15 kJ/mol in 100 K, and these rates give no reliable activation energy."}, "known_errors": "These calculations missed their check against measurements, in every method. On 31 measured rates of molecules in water, ωB97M-V's barriers are 13 kJ/mol (17%) off on average, which is over a hundredfold in rate. It orders 49 of 53 clearly different pairs of molecules' rates rightly, but its differences are about as far off as the measured ones are large. Against 19 etch rates of Si, Ge and their compounds, each taken as one site's barrier, it's 27 kJ/mol (30%) off, and orders only 16 of 21 clear pairs rightly, so it doesn't predict selectivities. Its 22 activation energies are 30 kJ/mol (51%) too low on average. No molecule tested an oxidation, fluoride's attack on Si, or any bond of Si or Ge but Si–O, and nothing tested HfO₂, ZrO₂, a low-k film or any III–V compound but AlN. Water's own path also runs in such a bath, so a barrier above water's doesn't mean that this etchant slows the step. In our own tests, three new searches in place of the one, with an earlier and less thorough way of following them up, moved 102 barriers by 4 kJ/mol (6%) on average, 13 of them by over 10, and by at most 26. Converging and vibrating the structures again in a triple-zeta basis on every atom moved 21 smaller cases' barriers by 1.2 kJ/mol (1.4%) on average, and by at most 4. The forces leave out the grid's response. Adding it, on a finer grid, moved 34 structures' free energies by 0.3 kJ/mol on average (0.4% of a typical barrier), and by at most 3.", "separate_reactants": {"about": "The zero of every level is the cluster alone at 1 mol/L, and the etchant together with its waters at 1 mol/L, each in the continuum.", "cluster": {"centre": "Si2", "centre's_charge": 0.81, "centre's_neighbours": [{"atoms": "Si2–Sn3", "group": "SnH₃, which leaves", "length_ang": 2.585, "bond_order": 0.94, "charge": 0.49}, {"atoms": "Si2–O1", "group": "OH", "length_ang": 1.669, "bond_order": 0.74, "charge": -0.91, "hydrogen_bonds_accepted": 0, "angle_from_the_leaving_atom": 112}, {"atoms": "Si2–H5", "group": "H", "length_ang": 1.483, "bond_order": 0.93, "charge": -0.15, "angle_from_the_leaving_atom": 111}, {"atoms": "Si2–H6", "group": "H", "length_ang": 1.489, "bond_order": 0.9, "charge": -0.18, "angle_from_the_leaving_atom": 110}], "highest_filled_eV": -9.332, "lowest_empty_eV": 0.867}, "etchant_with_its_waters": {"molecules": "OH⁻ + 3 H₂O", "highest_filled_eV": -9.85}}, "mechanism": "associative: the centre takes a new group, and the bond breaks afterwards", "lowest_path_found": [{"point": "the reactants' complex", "molecules": "SiSnH₅O⁻ + 4 H₂O", "free_energy_at_25_C_kJ_per_mol": {"ωB97M-V": -15.8, "PBE0-D3(BJ)": -17.5, "r²SCAN-D4": -20.6, "LC-ωPBE-D3(BJ)": -11.3, "CCSD(T)": -18.3, "ωB97M-V in C-PCM": -19.0}, "energy_without_thermal_terms_by_ωB97M-V_kJ_per_mol": -76.7, "centre": "Si2", "centre's_charge": 0.82, "centre's_neighbours": [{"atoms": "Si2–Sn3", "group": "SnH₃, which leaves", "length_ang": 2.598, "bond_order": 0.92, "charge": 0.41}, {"atoms": "Si2–O1", "group": "O", "length_ang": 1.611, "bond_order": 0.91, "charge": -1.04, "hydrogen_bonds_accepted": 3, "angle_from_the_leaving_atom": 112}, {"atoms": "Si2–H9", "group": "H", "length_ang": 1.496, "bond_order": 0.88, "charge": -0.19, "angle_from_the_leaving_atom": 106}, {"atoms": "Si2–H10", "group": "H", "length_ang": 1.497, "bond_order": 0.88, "charge": -0.2, "angle_from_the_leaving_atom": 106}], "imaginary_modes_counted_as_real_per_cm": ["2i"]}, {"point": "saddle 1", "what": "Between the two ends of its descents, Si2–O5 forms and H8 moves from O5 to O1.", "unstable_mode_per_cm": "146i", "that_mode_mostly_changes": ["Si2–O5"], "free_energy_at_25_C_kJ_per_mol": {"ωB97M-V": 37.1, "PBE0-D3(BJ)": 40.5, "r²SCAN-D4": 34.9, "LC-ωPBE-D3(BJ)": 43.7, "CCSD(T)": 41.5, "ωB97M-V in C-PCM": 30.0}, "energy_without_thermal_terms_by_ωB97M-V_kJ_per_mol": -33.1, "centre": "Si2", "centre's_charge": 0.82, "centre's_neighbours": [{"atoms": "Si2–Sn3", "group": "SnH₃, which leaves", "length_ang": 2.573, "bond_order": 0.94, "charge": 0.46}, {"atoms": "Si2–O1", "group": "OH", "length_ang": 1.678, "bond_order": 0.73, "charge": -0.92, "hydrogen_bonds_accepted": 0, "angle_from_the_leaving_atom": 118}, {"atoms": "Si2–O5", "group": "OH", "length_ang": 2.441, "bond_order": 0.16, "charge": -0.92, "hydrogen_bonds_accepted": 2, "angle_from_the_leaving_atom": 80}, {"atoms": "Si2–H9", "group": "H", "length_ang": 1.506, "bond_order": 0.85, "charge": -0.22, "angle_from_the_leaving_atom": 104}, {"atoms": "Si2–H10", "group": "H", "length_ang": 1.483, "bond_order": 0.89, "charge": -0.19, "angle_from_the_leaving_atom": 113}]}, {"point": "intermediate 1", "what": "an adduct", "molecules": "SiSnH₇O₂⁻ + 3 H₂O", "free_energy_at_25_C_kJ_per_mol": {"ωB97M-V": 8.9, "PBE0-D3(BJ)": 15.0, "r²SCAN-D4": 11.0, "LC-ωPBE-D3(BJ)": 16.7, "CCSD(T)": 13.9, "ωB97M-V in C-PCM": -0.1}, "energy_without_thermal_terms_by_ωB97M-V_kJ_per_mol": -63.9, "centre": "Si2", "centre's_charge": 0.89, "centre's_neighbours": [{"atoms": "Si2–Sn3", "group": "SnH₃, which leaves", "length_ang": 2.628, "bond_order": 0.88, "charge": 0.32}, {"atoms": "Si2–O1", "group": "OH", "length_ang": 1.837, "bond_order": 0.49, "charge": -0.92, "hydrogen_bonds_accepted": 1, "angle_from_the_leaving_atom": 91}, {"atoms": "Si2–O5", "group": "OH", "length_ang": 1.822, "bond_order": 0.51, "charge": -0.93, "hydrogen_bonds_accepted": 1, "angle_from_the_leaving_atom": 91}, {"atoms": "Si2–H9", "group": "H", "length_ang": 1.496, "bond_order": 0.88, "charge": -0.21, "angle_from_the_leaving_atom": 115}, {"atoms": "Si2–H10", "group": "H", "length_ang": 1.489, "bond_order": 0.88, "charge": -0.2, "angle_from_the_leaving_atom": 123}]}, {"point": "saddle 2", "what": "Between the two ends of its descents, Si2–Sn3 breaks.", "unstable_mode_per_cm": "129i", "that_mode_mostly_changes": ["Si2–Sn3"], "free_energy_at_25_C_kJ_per_mol": {"ωB97M-V": 18.9, "PBE0-D3(BJ)": 21.5, "r²SCAN-D4": 17.4, "LC-ωPBE-D3(BJ)": 33.3, "CCSD(T)": 21.7, "ωB97M-V in C-PCM": 10.7}, "energy_without_thermal_terms_by_ωB97M-V_kJ_per_mol": -57.4, "centre": "Si2", "centre's_charge": 1.02, "centre's_neighbours": [{"atoms": "Si2–Sn3", "group": "SnH₃, which leaves", "length_ang": 2.779, "bond_order": 0.71, "charge": 0.19}, {"atoms": "Si2–O1", "group": "OH", "length_ang": 1.771, "bond_order": 0.58, "charge": -0.89, "hydrogen_bonds_accepted": 1, "angle_from_the_leaving_atom": 86}, {"atoms": "Si2–O6", "group": "OH", "length_ang": 1.763, "bond_order": 0.59, "charge": -0.9, "hydrogen_bonds_accepted": 1, "angle_from_the_leaving_atom": 87}, {"atoms": "Si2–H9", "group": "H", "length_ang": 1.491, "bond_order": 0.87, "charge": -0.22, "angle_from_the_leaving_atom": 102}, {"atoms": "Si2–H10", "group": "H", "length_ang": 1.501, "bond_order": 0.83, "charge": -0.23, "angle_from_the_leaving_atom": 149}]}, {"point": "intermediate 2", "what": "an intermediate with the bond broken and a new group on the centre", "molecules": "SiH₄O₂ + SnH₃⁻ + 3 H₂O", "free_energy_at_25_C_kJ_per_mol": {"ωB97M-V": -65.5, "PBE0-D3(BJ)": -63.6, "r²SCAN-D4": -73.6, "LC-ωPBE-D3(BJ)": -37.1, "CCSD(T)": -63.6, "ωB97M-V in C-PCM": -78.1}, "energy_without_thermal_terms_by_ωB97M-V_kJ_per_mol": -137.1, "centre": "Si2", "centre's_charge": 1.39, "centre's_neighbours": [{"atoms": "Si2–Sn3", "group": "SnH₃, which leaves", "length_ang": 5.174, "bond_order": 0, "charge": -0.11}, {"atoms": "Si2–O1", "group": "OH", "length_ang": 1.637, "bond_order": 0.8, "charge": -0.95, "hydrogen_bonds_accepted": 0, "angle_from_the_leaving_atom": 74}, {"atoms": "Si2–O6", "group": "OH", "length_ang": 1.655, "bond_order": 0.74, "charge": -0.89, "hydrogen_bonds_accepted": 1, "angle_from_the_leaving_atom": 39}, {"atoms": "Si2–H9", "group": "H", "length_ang": 1.482, "bond_order": 0.86, "charge": -0.22, "angle_from_the_leaving_atom": 130}, {"atoms": "Si2–H10", "group": "H", "length_ang": 1.481, "bond_order": 0.87, "charge": -0.21, "angle_from_the_leaving_atom": 114}]}, {"point": "saddle 3", "what": "Between the two ends of its descents, H18 moves from O6 to Sn3.", "unstable_mode_per_cm": "1062i", "that_mode_mostly_changes": ["O6–H18", "Sn3–H18"], "free_energy_at_25_C_kJ_per_mol": {"ωB97M-V": -26.4, "PBE0-D3(BJ)": -24.3, "r²SCAN-D4": -40.1, "LC-ωPBE-D3(BJ)": -12.2, "CCSD(T)": -22.8, "ωB97M-V in C-PCM": -37.9}, "energy_without_thermal_terms_by_ωB97M-V_kJ_per_mol": -81.0, "centre": "Si2", "centre's_charge": 1.34, "centre's_neighbours": [{"atoms": "Si2–Sn3", "group": "SnH₄, which leaves", "length_ang": 4.169, "bond_order": 0, "charge": 0.23}, {"atoms": "Si2–O1", "group": "OH", "length_ang": 1.661, "bond_order": 0.73, "charge": -0.96, "hydrogen_bonds_accepted": 0, "angle_from_the_leaving_atom": 100}, {"atoms": "Si2–O6", "group": "O", "length_ang": 1.616, "bond_order": 0.89, "charge": -1.04, "hydrogen_bonds_accepted": 2, "angle_from_the_leaving_atom": 47}, {"atoms": "Si2–H9", "group": "H", "length_ang": 1.488, "bond_order": 0.87, "charge": -0.22, "angle_from_the_leaving_atom": 154}, {"atoms": "Si2–H10", "group": "H", "length_ang": 1.495, "bond_order": 0.84, "charge": -0.25, "angle_from_the_leaving_atom": 73}], "other_changing_bonds": [{"atoms": "Sn3–H18", "length_ang": 1.881, "bond_order": 0.7}, {"atoms": "O6–H18", "length_ang": 1.412, "bond_order": 0.25}]}, {"point": "the products' complex", "molecules": "SiH₃O₂⁻ + SnH₄ + 3 H₂O", "free_energy_at_25_C_kJ_per_mol": {"ωB97M-V": -87.8, "PBE0-D3(BJ)": -71.1, "r²SCAN-D4": -84.5, "LC-ωPBE-D3(BJ)": -77.8, "CCSD(T)": -84.0, "ωB97M-V in C-PCM": -84.3}, "energy_without_thermal_terms_by_ωB97M-V_kJ_per_mol": -147.1, "centre": "Si2", "centre's_charge": 1.34, "centre's_neighbours": [{"atoms": "Si2–Sn3", "group": "SnH₄, which leaves", "length_ang": 4.653, "bond_order": 0, "charge": 0.63}, {"atoms": "Si2–O1", "group": "OH", "length_ang": 1.669, "bond_order": 0.72, "charge": -0.95, "hydrogen_bonds_accepted": 0}, {"atoms": "Si2–O6", "group": "O", "length_ang": 1.599, "bond_order": 0.95, "charge": -1.09, "hydrogen_bonds_accepted": 2}, {"atoms": "Si2–H9", "group": "H", "length_ang": 1.494, "bond_order": 0.85, "charge": -0.24}, {"atoms": "Si2–H10", "group": "H", "length_ang": 1.499, "bond_order": 0.83, "charge": -0.26}]}], "barrier": {"at_25_C_kJ_per_mol": {"ωB97M-V": 52.9, "PBE0-D3(BJ)": 58.0, "r²SCAN-D4": 55.5, "LC-ωPBE-D3(BJ)": 55.0, "CCSD(T)": 59.8, "ωB97M-V in C-PCM": 49.1}, "range_over_the_methods_kJ_per_mol": 10.7, "that_range_as_percent_of_ωB97M-V's_barrier": 20, "by_ωB97M-V_it_runs": "from the reactants' complex to saddle 1", "its_parts_by_ωB97M-V_kJ_per_mol": {"energy_in_a_vacuum": 34.1, "the_continuum": 9.5, "zero_point_energy": -0.3, "thermal_enthalpy": -4.6, "minus_T_times_entropy": 14.3}, "the_same_rise_by_the_structures'_B3LYP-D4_kJ_per_mol": 65.9}, "rates": [{"celsius": 25, "barrier_by_ωB97M-V_kJ_per_mol": 52.9, "log10_of_the_rate_per_second_with_1_mol_per_L_of_etchant": {"ωB97M-V": 3.5, "PBE0-D3(BJ)": 2.6, "r²SCAN-D4": 3.1, "LC-ωPBE-D3(BJ)": 3.2, "CCSD(T)": 2.3, "ωB97M-V in C-PCM": 4.2}, "log10_of_the_dilute_rate_constant_from_the_separate_reactants_by_ωB97M-V_L_per_mol_s": 6.3}, {"celsius": 80, "barrier_by_ωB97M-V_kJ_per_mol": 55.0, "log10_of_the_rate_per_second_with_1_mol_per_L_of_etchant": {"ωB97M-V": 4.7, "PBE0-D3(BJ)": 4.0, "r²SCAN-D4": 4.3, "LC-ωPBE-D3(BJ)": 4.4, "CCSD(T)": 3.7, "ωB97M-V in C-PCM": 5.3}}], "another_path": {"mechanism": "direct: no adduct of the new group was found to lie on the path", "points": ["the reactants' complex", {"point": "saddle 4", "what": "Between the two ends of its descents, Si2–O6 forms, Si2–Sn3 breaks, H8 moves from O7 to O1, H18 moves from O6 to O5 and H20 moves from O5 to O7.", "unstable_mode_per_cm": "147i", "that_mode_mostly_changes": ["Si2–Sn3", "Si2–O6"], "free_energy_at_25_C_kJ_per_mol": {"ωB97M-V": 41.8, "PBE0-D3(BJ)": 43.2, "r²SCAN-D4": 33.4, "LC-ωPBE-D3(BJ)": 61.3, "CCSD(T)": 47.1, "ωB97M-V in C-PCM": 32.8}, "energy_without_thermal_terms_by_ωB97M-V_kJ_per_mol": -22.0, "centre": "Si2", "centre's_charge": 1.13, "centre's_neighbours": [{"atoms": "Si2–Sn3", "group": "SnH₃, which leaves", "length_ang": 2.997, "bond_order": 0.5, "charge": 0.02}, {"atoms": "Si2–O1", "group": "O", "length_ang": 1.593, "bond_order": 0.96, "charge": -1.08, "hydrogen_bonds_accepted": 2, "angle_from_the_leaving_atom": 91}, {"atoms": "Si2–O6", "group": "OH₂", "length_ang": 1.983, "bond_order": 0.33, "charge": -0.71, "hydrogen_bonds_accepted": 0, "angle_from_the_leaving_atom": 175}, {"atoms": "Si2–H9", "group": "H", "length_ang": 1.478, "bond_order": 0.86, "charge": -0.2, "angle_from_the_leaving_atom": 87}, {"atoms": "Si2–H10", "group": "H", "length_ang": 1.479, "bond_order": 0.85, "charge": -0.21, "angle_from_the_leaving_atom": 87}]}, "intermediate 2", "saddle 3", "the products' complex"], "barrier_at_25_C_kJ_per_mol": {"ωB97M-V": 57.6, "PBE0-D3(BJ)": 60.7, "r²SCAN-D4": 54.0, "LC-ωPBE-D3(BJ)": 72.6, "CCSD(T)": 65.4, "ωB97M-V in C-PCM": 51.8}}, "net_reaction": {"about": "That bond's reaction with the neutral reagent, between separate molecules in the continuum with no explicit water, each at 1 mol/L but for water, which is pure. Against eight measured equilibria, ωB97M-V's net reactions are 28 kJ/mol (109%) too favourable for the four in which HF replaces a borate's OH, and 6 (47%) off on average for the rest.", "smiles": "O + O[SiH2][SnH3] >> O[SiH2]O + [SnH4]", "free_energy_at_25_C_kJ_per_mol": {"ωB97M-V": -97.1, "PBE0-D3(BJ)": -79.7, "r²SCAN-D4": -92.4, "LC-ωPBE-D3(BJ)": -88.8, "CCSD(T)": -92.1, "ωB97M-V in C-PCM": -100.8}, "energy_without_thermal_terms_by_ωB97M-V_kJ_per_mol": -80.4}, "other_saddles_or_held_points": {"about": "These are the structures' own B3LYP-D4 energies, with no thermal terms, above the reactants' complex. None is on the paths above.", "list": [{"between": ["intermediate 2", "an intermediate with the bond broken and a new group on the centre"], "is_a_saddle": true, "energy_kJ_per_mol": -3.8, "changing_bonds_ang": ["O–H 1.45", "O–H 1.06", "O–H 1.31", "O–H 1.13"]}, {"between": ["intermediate 2", "an intermediate with the bond broken and a new group on the centre"], "is_a_saddle": true, "energy_kJ_per_mol": 20.1, "changing_bonds_ang": ["O–H 1.28", "O–H 1.63", "O–H 1.15"]}, {"between": ["the reactants' complex", "an intermediate with the bond broken and a new group on the centre"], "is_a_saddle": true, "energy_kJ_per_mol": 58.2, "changing_bonds_ang": ["Si–Sn 3.01", "Si–O 1.98"]}, {"between": ["the reactants' complex", "an intermediate with the bond broken and a new group on the centre"], "is_a_saddle": true, "energy_kJ_per_mol": 60.5, "changing_bonds_ang": ["Si–Sn 3.01", "Si–O 2.00"]}]}, "starts_in_the_search": 7930, "series": ["MH₂(OH)–M′H₃, in which what changes is the elements M and M′", "SiH₂(OH)–SnH₃ with each etchant"], "structures_ang": {"the separate cluster": ["O 0.509 0.593 -2.043", "Si 0.985 0.416 -0.453", "Sn -0.856 -0.653 1.013", "H -0.307 1.084 -2.225", "H 2.187 -0.449 -0.518", "H 1.383 1.733 0.118", "H -0.373 -0.714 2.661", "H -2.317 0.249 0.933", "H -1.211 -2.258 0.513"], "the reactants' complex": ["O -0.910 -0.724 0.488", "Si 0.333 -1.092 1.444", "Sn 2.382 0.450 1.032", "O -3.427 -1.086 1.218", "O -0.592 -0.978 -2.110", "O 0.613 1.460 -2.421", "O -1.114 1.905 -0.143", "H -1.072 0.951 0.133", "H 0.007 -0.975 2.900", "H 0.831 -2.491 1.252", "H 2.900 0.486 -0.618", "H 2.120 2.104 1.452", "H 3.786 -0.024 1.925", "H -3.827 -0.205 1.184", "H -0.712 -0.936 -1.110", "H -2.470 -0.942 0.952", "H 1.484 1.382 -2.000", "H 0.240 0.543 -2.380", "H -0.530 1.931 -0.927", "H -0.043 -1.760 -2.271"], "saddle 1": ["O 1.680 0.641 -1.893", "Si 1.297 1.172 -0.347", "Sn -0.723 2.741 -0.058", "O 0.235 -2.758 1.920", "O -0.526 -0.393 -0.778", "O -1.634 -0.707 1.536", "O 0.663 -2.697 -0.862", "H 1.009 -0.005 -2.174", "H 2.488 2.070 -0.141", "H 1.432 0.183 0.749", "H -1.629 2.398 1.370", "H -0.321 4.422 0.057", "H -1.841 2.627 -1.366", "H 0.476 -2.822 0.968", "H 0.188 -1.794 -0.901", "H -1.150 -0.149 -1.477", "H -1.560 0.148 1.986", "H -0.421 -2.024 1.927", "H -1.238 -0.543 0.606", "H 1.577 -2.511 -1.122"], "intermediate 1": ["O -1.292 -1.787 0.660", "Si -1.396 -0.501 -0.646", "Sn 1.097 -0.959 -1.338", "O 0.250 2.781 -0.713", "O -1.488 0.927 -1.775", "O 0.530 -0.928 2.410", "O 0.936 1.739 1.832", "H -1.074 -2.671 0.326", "H -2.416 -1.279 -1.416", "H -1.785 0.438 0.443", "H 1.590 -2.624 -1.212", "H 2.316 -0.131 -0.426", "H 1.494 -0.544 -2.981", "H 0.469 2.383 0.157", "H -1.281 0.714 -2.698", "H -0.377 2.141 -1.132", "H -0.142 -1.305 1.771", "H 1.357 -1.387 2.200", "H 0.774 0.780 2.025", "H 0.437 2.213 2.514"], "saddle 2": ["O 1.588 -1.293 -0.368", "Si 0.883 -0.888 1.205", "Sn 1.265 1.771 0.493", "O -0.303 -1.630 -2.276", "O -1.858 0.541 -1.613", "O -0.399 -0.311 2.270", "O -2.834 -0.191 0.923", "H 2.260 -0.678 -0.701", "H 2.023 -1.114 2.139", "H 0.091 -2.155 1.073", "H 2.767 2.230 -0.286", "H 1.142 3.010 1.727", "H 0.125 2.414 -0.680", "H 0.437 -1.535 -1.620", "H -1.212 1.226 -1.364", "H -1.302 -0.227 -1.896", "H 0.117 -1.558 -3.146", "H -0.257 0.566 2.659", "H -1.998 -0.240 1.440", "H -2.536 0.062 0.020"], "intermediate 2": ["O 0.466 -0.753 2.333", "Si 1.202 -1.742 1.257", "Sn 1.435 2.990 -0.824", "O -2.638 -0.488 -0.666", "O -0.361 -0.451 -2.173", "O 1.508 -0.994 -0.187", "O -1.463 0.835 1.438", "H -0.127 0.500 -2.233", "H 0.365 -2.906 0.885", "H 2.454 -2.184 1.912", "H 0.079 2.705 0.345", "H 2.250 1.455 -0.282", "H 0.528 2.090 -2.112", "H -1.844 -0.517 -1.261", "H 0.285 -0.784 -1.511", "H -0.297 -0.183 2.018", "H 1.837 -0.058 -0.188", "H -2.821 -1.414 -0.446", "H -1.925 0.365 0.699", "H -0.933 1.534 0.995"], "saddle 3": ["O -2.452 -0.147 -0.673", "Si -2.216 1.052 0.452", "Sn 1.876 1.691 -0.022", "O -0.084 -1.636 1.912", "O -0.266 -0.702 -2.207", "O -0.946 0.807 1.420", "O 1.103 -2.269 -0.444", "H 0.253 -1.288 -1.597", "H -3.498 1.091 1.206", "H -2.050 2.347 -0.277", "H 2.483 3.327 0.099", "H 1.844 1.503 -1.765", "H 3.324 0.789 0.359", "H 0.551 -1.556 2.639", "H 0.278 0.099 -2.287", "H 0.952 -3.214 -0.595", "H -0.433 -0.704 1.762", "H 0.272 1.228 0.845", "H -1.680 -0.340 -1.267", "H 0.689 -2.077 0.439"], "the products' complex": ["O -0.347 -2.056 0.434", "Si 1.251 -1.881 -0.012", "Sn -1.218 1.659 1.726", "O -2.093 -1.174 -1.521", "O -0.257 0.761 -2.046", "O 1.598 -0.485 -0.711", "O 2.699 1.457 0.678", "H 0.484 0.297 -1.527", "H 1.981 -2.092 1.274", "H 1.584 -3.034 -0.911", "H -2.388 0.511 1.241", "H 0.145 0.867 2.388", "H -0.737 2.600 0.378", "H -1.490 -0.434 -1.796", "H -0.492 1.530 -1.504", "H 2.271 0.705 0.160", "H -2.142 -1.760 -2.292", "H -1.898 2.697 2.910", "H -1.015 -1.817 -0.254", "H 2.063 1.649 1.383"], "saddle 4": ["O 0.637 0.505 -0.106", "Si -0.440 -0.120 -1.099", "Sn -0.814 2.519 -2.469", "O 2.811 -0.859 0.573", "O -0.365 -1.983 2.262", "O -0.280 -1.944 -0.339", "O 0.058 0.670 2.431", "H 0.253 0.685 1.437", "H -0.097 -0.680 -2.422", "H -1.887 -0.080 -0.797", "H 0.623 3.328 -3.153", "H -1.293 3.908 -1.455", "H -1.888 2.952 -3.831", "H 2.482 -1.651 1.022", "H 0.397 -2.440 2.652", "H 1.982 -0.365 0.302", "H -0.895 -2.611 -0.688", "H -0.312 -2.008 0.677", "H -0.752 1.188 2.546", "H -0.221 -1.015 2.454"]}, "run_times": ["search by a learned potential (OrbMol-v2) plus a model of solvation, 2 runs (11 to 20 atoms): 298 to 864 s each on 16 vCPUs (AMD EPYC, Intel Xeon).", "convergence of saddles, with the descents to their ends, by B3LYP-D4 in C-PCM water, in PySCF, 10 runs (20 atoms): 240 to 882 s each on 8 vCPUs (AMD EPYC, Intel Xeon).", "relaxation of the lowest candidates by B3LYP-D4 in C-PCM water, in PySCF, 4 runs (20 atoms): 195 to 383 s each on 8 vCPUs (AMD EPYC, Intel Xeon).", "vibrations by B3LYP-D4 in C-PCM water, in PySCF, 8 runs (20 atoms): 263 to 345 s each on 16 vCPUs (AMD EPYC, Intel Xeon).", "def2-TZVPD single points in PySCF, in four functionals in SMD water, and in ωB97M-V also in C-PCM and a vacuum, 15 runs (3 to 20 atoms): 18 to 463 s each on 4 vCPUs (AMD EPYC, Intel Xeon).", "search by a learned potential (OrbMol-v2) plus a model of solvation, 4 runs (3 to 9 atoms): 10 to 135 s each on 4 vCPUs (AMD EPYC).", "relaxation of the lowest candidates by B3LYP-D4 in C-PCM water, in PySCF, 5 runs (3 to 11 atoms): 13 to 109 s each on 4 vCPUs (AMD EPYC).", "vibrations by B3LYP-D4 in C-PCM water, in PySCF, 5 runs (3 to 11 atoms): 7 to 101 s each on 4 vCPUs (AMD EPYC)."]}